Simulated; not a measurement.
{"material": "amorphous Ta₀.₇Zr₀.₃O₂.₃₅ on Si", "family": "amorphous insulators on silicon, germanium and other cubic channels", "design": {"channel": "Si", "host": "Ta", "guest": "Zr", "share": 0.3, "nitrogen": 0}, "what": "one periodic stack of amorphous Ta₀.₇Zr₀.₃O₂.₃₅ and Si(001), with two interfaces", "formula": "Ta24Zr10O96Si88", "method": "A stack is periodic, with two abrupt interfaces on Si(001), and has no native oxide, interlayer, hydrogen or fixed charge. The insulator has just enough extra anions to take the electrons of the faces' cut bonds. The insulator was melted and quenched between the faces by the learned potential PET-MAD, with every mass set to 25 u, under restraints that keep the channel whole, its back bonds free of anions, the anions apart and the film unpolarised. Then r²SCAN relaxed it for up to about eight steps at one k-point, with the channel's inner planes held, and lined up the two sides by the potentials at their atoms. The insulator's edges are medians over 6 cells of the glass alone, which PET-MAD quenched and r²SCAN relaxed. They are from PBE0 with 1/ε∞ of exact exchange, in one snapshot of PET-MAD's zero-point and 300 K vibrations. The channel's edges are HSE06's at r²SCAN's lattice, with the valence edge raised as spin–orbit coupling raises r²SCAN's. The code is our DFT code, but for the channel's lattice and spin–orbit shift and the glass's ε∞, which are VASP's.", "check_against_measurements": {"summary": "This method failed its check, against internal photoemission from one group on 12 channels and photoemission from seven groups on silicon. Between channels, a change in the insulator's conduction edge over the channel's valence edge was 0.68 eV off (root mean square), where 0.5 was allowed and predicting no change gives 0.70. A change of insulator was 0.69 eV off for electrons, against 0.64, and 0.87 for holes, against 0.92. Without silica, both were about twice as far off as predicting no change. Against internal photoemission, the conduction edges of insulators other than silica lay 0.5 eV too low on silicon, on average, and 0.5 eV too high on germanium. Barriers for holes were 0.7 eV too high on average, and Al₂O₃'s and HfO₂'s on silicon 0.9 to 2.3 eV too high. Nine of the alloy channels weren't compared, SiGe among them. The channel's gap, which the barrier for electrons subtracts, is unchecked, as are the density, the permittivity and the bonds.", "properties": {}}, "caveats": ["The potential feels no long-range field, and it sets where the ions near the interface end up, and so the interface's dipole. Melting eight pairs again in r²SCAN moved their mean barriers by up to 0.7 eV, and the standard errors leave that out.", "A stack has a gap if r²SCAN gives it over 0.3 eV at its one k-point. The others are averaged in, and the mean is unsound if they are the majority.", "By our own rule, a cell is partly crystallised if its cations' strongest Bragg peak is over half a perfect crystal's. Glassy ones have 0.15 to 0.4 of it, and some lie between.", "The hybrid's gaps of these glasses can miss those of real films by about 2 eV either way. Silica's is 9.9 eV against a measured 8.9 (Afanas'ev and Stesmans, 2000)."], "against_photoemission": "This very pair wasn't compared. In the check's Ta₂O₅ on Si, the barrier for holes is 0.53 eV above one group's measured value. This design may miss by another amount.", "this_stack": {"electron_barrier_ev": 0.289, "hole_barrier_ev": 4.141, "r2scan_gap_at_one_k_point_ev": 0.553}, "mean_of_all_stacks": {"electron_barrier_ev": 0.615, "hole_barrier_ev": 3.812, "percent_with_a_gap": 100.0}, "partly_crystallised": false, "strongest_bragg_peak_of_the_cations": 0.211, "mean_atom_of_the_channel_faces": {"bonds_to_insulator_anions": 2.125, "bonds_to_insulator_cations": 0.0, "bonds_along_the_face": 0.0, "share_with_under_four_bonds": 0.0}, "largest_force_left_ev_angstrom": 0.1, "quench_ps": 13.8, "structure_from_learned_potential": {"lattice_angstrom": [[10.88, 0.0, 0.0], [0.0, 10.88, 0.0], [0.0, 0.0, 31.139]], "sites_fractional": [["Si", 0.0053, 0.0344, 0.4399], ["Si", 0.231, 0.2239, 0.438], ["Si", 0.0388, 0.5264, 0.4391], ["Si", 0.2384, 0.7438, 0.438], ["Si", 0.5356, 0.0141, 0.4394], ["Si", 0.7328, 0.2339, 0.4316], ["Si", 0.519, 0.5275, 0.4355], ["Si", 0.7279, 0.7314, 0.4342], ["Si", 0.134, 0.3763, 0.3944], ["Si", 0.3784, 0.1173, 0.3972], ["Si", 0.1178, 0.882, 0.3974], ["Si", 0.3747, 0.6325, 0.3928], ["Si", 0.617, 0.3757, 0.3924], ["Si", 0.8795, 0.1336, 0.3898], ["Si", 0.6259, 0.8738, 0.3905], ["Si", 0.8808, 0.622, 0.3965], ["Si", 0.0056, 0.2586, 0.3487], ["Si", 0.25, 0.9971, 0.3516], ["Si", 0.9993, 0.7525, 0.3515], ["Si", 0.2545, 0.5015, 0.3497], ["Si", 0.4947, 0.2468, 0.3502], ["Si", 0.7532, 0.0019, 0.3488], ["Si", 0.4983, 0.7522, 0.3481], ["Si", 0.753, 0.4985, 0.3509], ["Si", 0.125, 0.125, 0.3057], ["Si", 0.375, 0.375, 0.3057], ["Si", 0.125, 0.625, 0.3057], ["Si", 0.375, 0.875, 0.3057], ["Si", 0.625, 0.125, 0.3057], ["Si", 0.875, 0.375, 0.3057], ["Si", 0.625, 0.625, 0.3057], ["Si", 0.875, 0.875, 0.3057], ["Si", 0.0, 0.0, 0.262], ["Si", 0.25, 0.25, 0.262], ["Si", 0.0, 0.5, 0.262], ["Si", 0.25, 0.75, 0.262], ["Si", 0.5, 0.0, 0.262], ["Si", 0.75, 0.25, 0.262], ["Si", 0.5, 0.5, 0.262], ["Si", 0.75, 0.75, 0.262], ["Si", 0.125, 0.375, 0.2184], ["Si", 0.375, 0.125, 0.2184], ["Si", 0.125, 0.875, 0.2184], ["Si", 0.375, 0.625, 0.2184], ["Si", 0.625, 0.375, 0.2184], ["Si", 0.875, 0.125, 0.2184], ["Si", 0.625, 0.875, 0.2184], ["Si", 0.875, 0.625, 0.2184], ["Si", 0.0, 0.25, 0.1747], ["Si", 0.25, 0.0, 0.1747], ["Si", 0.0, 0.75, 0.1747], ["Si", 0.25, 0.5, 0.1747], ["Si", 0.5, 0.25, 0.1747], ["Si", 0.75, 0.0, 0.1747], ["Si", 0.5, 0.75, 0.1747], ["Si", 0.75, 0.5, 0.1747], ["Si", 0.125, 0.125, 0.131], ["Si", 0.375, 0.375, 0.131], ["Si", 0.125, 0.625, 0.131], ["Si", 0.375, 0.875, 0.131], ["Si", 0.625, 0.125, 0.131], ["Si", 0.875, 0.375, 0.131], ["Si", 0.625, 0.625, 0.131], ["Si", 0.875, 0.875, 0.131], ["Si", 0.0015, 0.9951, 0.0886], ["Si", 0.2499, 0.2529, 0.0849], ["Si", 0.0015, 0.4949, 0.0862], ["Si", 0.2621, 0.7432, 0.0877], ["Si", 0.4985, 0.9963, 0.0838], ["Si", 0.7467, 0.2535, 0.0888], ["Si", 0.4998, 0.4998, 0.0863], ["Si", 0.7511, 0.7531, 0.0859], ["Si", 0.1203, 0.3709, 0.0379], ["Si", 0.3716, 0.1265, 0.0398], ["Si", 0.1495, 0.8861, 0.0494], ["Si", 0.3699, 0.6083, 0.0406], ["Si", 0.6275, 0.3749, 0.0427], ["Si", 0.8623, 0.1175, 0.0489], ["Si", 0.6268, 0.8705, 0.0375], ["Si", 0.8845, 0.63, 0.0442], ["Si", 0.9928, 0.2157, 0.0027], ["Si", 0.2218, 0.0486, 0.9899], ["Si", 0.048, 0.7413, 0.0095], ["Si", 0.1884, 0.5028, 0.9805], ["Si", 0.523, 0.231, 0.9982], ["Si", 0.7337, 0.0262, 0.9967], ["Si", 0.5176, 0.7149, 0.9987], ["Si", 0.74, 0.521, 0.002], ["Ta", 0.9942, 0.7036, 0.8505], ["O", 0.9156, 0.0088, 0.4811], ["Zr", 0.9387, 0.4128, 0.9137], ["O", 0.4699, 0.7693, 0.9519], ["Ta", 0.7524, 0.6189, 0.7729], ["O", 0.8911, 0.5807, 0.8822], ["O", 0.0676, 0.7742, 0.8983], ["O", 0.0083, 0.4631, 0.4851], ["O", 0.6459, 0.2196, 0.8131], ["O", 0.4174, 0.6285, 0.6543], ["O", 0.4584, 0.4712, 0.5838], ["Ta", 0.5689, 0.8498, 0.7701], ["O", 0.4371, 0.9978, 0.5835], ["Ta", 0.7187, 0.8151, 0.616], ["O", 0.8692, 0.0989, 0.8419], ["O", 0.1346, 0.6387, 0.4491], ["O", 0.2431, 0.9424, 0.7537], ["O", 0.0005, 0.034, 0.906], ["Zr", 0.4524, 0.989, 0.6443], ["O", 0.8779, 0.8298, 0.8574], ["O", 0.9191, 0.6612, 0.7888], ["Zr", 0.8662, 0.5326, 0.6101], ["O", 0.6184, 0.9559, 0.8125], ["O", 0.0663, 0.7285, 0.7232], ["Zr", 0.2661, 0.9074, 0.8229], ["O", 0.2639, 0.5712, 0.7436], ["Ta", 0.0858, 0.8931, 0.7376], ["O", 0.311, 0.4717, 0.9521], ["O", 0.227, 0.1439, 0.946], ["O", 0.3577, 0.7574, 0.5696], ["O", 0.5815, 0.6895, 0.8693], ["O", 0.4082, 0.7906, 0.7976], ["O", 0.4823, 0.984, 0.8927], ["O", 0.1109, 0.5755, 0.8266], ["O", 0.6284, 0.1289, 0.9843], ["O", 0.2332, 0.3585, 0.6783], ["O", 0.1958, 0.5893, 0.6515], ["O", 0.1164, 0.132, 0.4524], ["O", 0.3, 0.2751, 0.4798], ["Ta", 0.2766, 0.7316, 0.6209], ["O", 0.7078, 0.8731, 0.561], ["O", 0.5791, 0.853, 0.6468], ["O", 0.8876, 0.7311, 0.616], ["O", 0.5831, 0.4557, 0.8983], ["Zr", 0.7088, 0.6187, 0.9117], ["O", 0.0665, 0.9468, 0.6802], ["O", 0.9633, 0.9966, 0.7609], ["O", 0.4705, 0.2918, 0.9545], ["O", 0.7879, 0.3128, 0.8841], ["O", 0.0057, 0.2611, 0.5392], ["O", 0.0181, 0.2557, 0.8832], ["O", 0.3321, 0.7709, 0.8693], ["Ta", 0.1671, 0.1526, 0.8901], ["O", 0.7763, 0.3043, 0.4757], ["O", 0.7821, 0.4209, 0.567], ["O", 0.3959, 0.0582, 0.8083], ["O", 0.7749, 0.7748, 0.9294], ["Ta", 0.1729, 0.1974, 0.6817], ["O", 0.7532, 0.1253, 0.5455], ["O", 0.7344, 0.2584, 0.7151], ["O", 0.5607, 0.1444, 0.6556], ["O", 0.3652, 0.5331, 0.8727], ["O", 0.0076, 0.2166, 0.6938], ["Ta", 0.6309, 0.3743, 0.8428], ["Ta", 0.4551, 0.6375, 0.8354], ["Ta", 0.5446, 0.5171, 0.6298], ["O", 0.147, 0.6471, 0.9867], ["O", 0.032, 0.469, 0.7413], ["O", 0.9981, 0.9993, 0.584], ["Ta", 0.4023, 0.3881, 0.9082], ["O", 0.0765, 0.0903, 0.9972], ["O", 0.9805, 0.8254, 0.9728], ["Zr", 0.1263, 0.1382, 0.562], ["O", 0.5258, 0.9627, 0.4896], ["O", 0.9095, 0.442, 0.6596], ["O", 0.3067, 0.8087, 0.4777], ["O", 0.1192, 0.7873, 0.6066], ["O", 0.6882, 0.095, 0.889], ["O", 0.239, 0.5057, 0.5236], ["O", 0.7693, 0.5131, 0.7294], ["O", 0.7394, 0.5005, 0.8198], ["Ta", 0.3726, 0.8758, 0.9167], ["Ta", 0.3683, 0.0999, 0.7472], ["O", 0.2147, 0.1811, 0.7455], ["O", 0.7608, 0.811, 0.4762], ["Zr", 0.896, 0.3529, 0.7161], ["Ta", 0.0955, 0.6006, 0.7667], ["Ta", 0.7243, 0.2893, 0.5336], ["O", 0.7992, 0.4871, 0.9538], ["O", 0.2736, 0.9263, 0.9632], ["Ta", 0.5855, 0.2779, 0.689], ["O", 0.9376, 0.2751, 0.7772], ["O", 0.8197, 0.9325, 0.6434], ["Ta", 0.9218, 0.8739, 0.9198], ["O", 0.1092, 0.8095, 0.8036], ["O", 0.465, 0.4779, 0.4797], ["O", 0.6288, 0.6249, 0.4471], ["O", 0.651, 0.3852, 0.6426], ["O", 0.6759, 0.6302, 0.6162], ["O", 0.491, 0.9563, 0.7309], ["O", 0.7204, 0.7889, 0.7477], ["Zr", 0.3799, 0.3837, 0.5255], ["O", 0.0812, 0.4598, 0.9452], ["O", 0.3271, 0.0894, 0.6846], ["O", 0.4669, 0.4295, 0.684], ["Zr", 0.747, 0.9729, 0.5064], ["Ta", 0.9815, 0.1288, 0.8003], ["O", 0.4781, 0.2287, 0.7369], ["Ta", 0.5611, 0.0989, 0.849], ["Zr", 0.3707, 0.9103, 0.5293], ["O", 0.6293, 0.6152, 0.9791], ["Ta", 0.3041, 0.5131, 0.6886], ["O", 0.1365, 0.0978, 0.8262], ["O", 0.316, 0.8582, 0.6558], ["O", 0.1632, 0.1435, 0.6255], ["O", 0.2318, 0.0211, 0.5301], ["O", 0.5753, 0.661, 0.7839], ["O", 0.2482, 0.9871, 0.8818], ["Ta", 0.8506, 0.1502, 0.9024], ["O", 0.5059, 0.4655, 0.8159], ["O", 0.6587, 0.107, 0.4513], ["O", 0.9163, 0.2498, 0.9565], ["O", 0.4953, 0.2551, 0.87], ["Ta", 0.9882, 0.8898, 0.627], ["O", 0.8143, 0.0126, 0.9504], ["O", 0.2704, 0.2896, 0.8825], ["O", 0.2268, 0.3021, 0.5611], ["Ta", 0.0948, 0.418, 0.5371], ["O", 0.5582, 0.2953, 0.5328], ["O", 0.0236, 0.5171, 0.5785]]}, "structure_after_r2scan": {"lattice_angstrom": [[10.88, 0.0, 0.0], [0.0, 10.88, 0.0], [0.0, 0.0, 31.139]], "sites_fractional": [["Si", 0.0082, 0.0346, 0.4393], ["Si", 0.2316, 0.2234, 0.4366], ["Si", 0.0412, 0.5246, 0.4383], ["Si", 0.2387, 0.741, 0.4374], ["Si", 0.537, 0.0119, 0.4386], ["Si", 0.7338, 0.2324, 0.4311], ["Si", 0.5217, 0.5274, 0.4351], ["Si", 0.7296, 0.73, 0.4336], ["Si", 0.1345, 0.3756, 0.3938], ["Si", 0.3793, 0.1161, 0.3969], ["Si", 0.1187, 0.881, 0.3979], ["Si", 0.3761, 0.6312, 0.393], ["Si", 0.6174, 0.3745, 0.3926], ["Si", 0.8809, 0.1329, 0.3899], ["Si", 0.6276, 0.8722, 0.3902], ["Si", 0.8823, 0.6205, 0.3968], ["Si", 0.0056, 0.2581, 0.3483], ["Si", 0.2496, 0.9961, 0.3514], ["Si", 1.0, 0.7522, 0.3514], ["Si", 0.2551, 0.5017, 0.3493], ["Si", 0.4951, 0.2467, 0.3499], ["Si", 0.7534, 0.0021, 0.3486], ["Si", 0.4983, 0.7515, 0.3479], ["Si", 0.7533, 0.4984, 0.3508], ["Si", 0.125, 0.125, 0.3057], ["Si", 0.375, 0.375, 0.3057], ["Si", 0.125, 0.625, 0.3057], ["Si", 0.375, 0.875, 0.3057], ["Si", 0.625, 0.125, 0.3057], ["Si", 0.875, 0.375, 0.3057], ["Si", 0.625, 0.625, 0.3057], ["Si", 0.875, 0.875, 0.3057], ["Si", 0.0, 0.0, 0.262], ["Si", 0.25, 0.25, 0.262], ["Si", 0.0, 0.5, 0.262], ["Si", 0.25, 0.75, 0.262], ["Si", 0.5, 0.0, 0.262], ["Si", 0.75, 0.25, 0.262], ["Si", 0.5, 0.5, 0.262], ["Si", 0.75, 0.75, 0.262], ["Si", 0.125, 0.375, 0.2184], ["Si", 0.375, 0.125, 0.2184], ["Si", 0.125, 0.875, 0.2184], ["Si", 0.375, 0.625, 0.2184], ["Si", 0.625, 0.375, 0.2184], ["Si", 0.875, 0.125, 0.2184], ["Si", 0.625, 0.875, 0.2184], ["Si", 0.875, 0.625, 0.2184], ["Si", 0.0, 0.25, 0.1747], ["Si", 0.25, 0.0, 0.1747], ["Si", 0.0, 0.75, 0.1747], ["Si", 0.25, 0.5, 0.1747], ["Si", 0.5, 0.25, 0.1747], ["Si", 0.75, 0.0, 0.1747], ["Si", 0.5, 0.75, 0.1747], ["Si", 0.75, 0.5, 0.1747], ["Si", 0.125, 0.125, 0.131], ["Si", 0.375, 0.375, 0.131], ["Si", 0.125, 0.625, 0.131], ["Si", 0.375, 0.875, 0.131], ["Si", 0.625, 0.125, 0.131], ["Si", 0.875, 0.375, 0.131], ["Si", 0.625, 0.625, 0.131], ["Si", 0.875, 0.875, 0.131], ["Si", 0.999, 0.9974, 0.0894], ["Si", 0.2493, 0.2524, 0.0853], ["Si", 0.0008, 0.4949, 0.0867], ["Si", 0.2594, 0.7451, 0.0875], ["Si", 0.4976, 0.9974, 0.0842], ["Si", 0.7441, 0.2552, 0.0894], ["Si", 0.497, 0.5018, 0.0862], ["Si", 0.7502, 0.7535, 0.0866], ["Si", 0.1172, 0.3688, 0.0391], ["Si", 0.3697, 0.1254, 0.04], ["Si", 0.1424, 0.887, 0.0491], ["Si", 0.3641, 0.6082, 0.0392], ["Si", 0.6244, 0.3758, 0.0429], ["Si", 0.8576, 0.117, 0.0502], ["Si", 0.6257, 0.8706, 0.0382], ["Si", 0.8814, 0.6294, 0.045], ["Si", 0.9894, 0.2145, 0.0052], ["Si", 0.215, 0.0362, 0.9947], ["Si", 0.0407, 0.7404, 0.0102], ["Si", 0.1965, 0.5079, 0.9868], ["Si", 0.5209, 0.23, 0.0001], ["Si", 0.7307, 0.0272, 0.998], ["Si", 0.5173, 0.7159, 0.9999], ["Si", 0.7374, 0.5215, 0.0034], ["Ta", 0.9982, 0.6993, 0.8521], ["O", 0.9196, 0.0075, 0.4812], ["Zr", 0.946, 0.4139, 0.9183], ["O", 0.4706, 0.7718, 0.9529], ["Ta", 0.7524, 0.616, 0.7765], ["O", 0.8995, 0.5802, 0.8848], ["O", 0.0676, 0.7771, 0.8991], ["O", 0.0131, 0.4604, 0.485], ["O", 0.6432, 0.2201, 0.8146], ["O", 0.4229, 0.6192, 0.6549], ["O", 0.4603, 0.465, 0.584], ["Ta", 0.5682, 0.8465, 0.7715], ["O", 0.4365, 0.9896, 0.5845], ["Ta", 0.7236, 0.8089, 0.615], ["O", 0.8696, 0.1047, 0.8424], ["O", 0.1367, 0.6357, 0.4503], ["O", 0.247, 0.936, 0.7537], ["O", 0.996, 0.0339, 0.9065], ["Zr", 0.4556, 0.979, 0.6446], ["O", 0.8801, 0.8249, 0.8573], ["O", 0.9215, 0.6553, 0.7903], ["Zr", 0.8728, 0.53, 0.6085], ["O", 0.6154, 0.953, 0.8141], ["O", 0.0636, 0.7288, 0.7235], ["Zr", 0.2655, 0.9066, 0.8238], ["O", 0.2665, 0.5703, 0.743], ["Ta", 0.0877, 0.8931, 0.7382], ["O", 0.3097, 0.4738, 0.9526], ["O", 0.2191, 0.1351, 0.9481], ["O", 0.3636, 0.7488, 0.5696], ["O", 0.5743, 0.6867, 0.8719], ["O", 0.4078, 0.79, 0.7988], ["O", 0.4788, 0.9871, 0.8941], ["O", 0.118, 0.5785, 0.8257], ["O", 0.6264, 0.1295, 0.9843], ["O", 0.2409, 0.3478, 0.6792], ["O", 0.2026, 0.5786, 0.6512], ["O", 0.118, 0.1326, 0.4535], ["O", 0.2999, 0.2778, 0.4784], ["Ta", 0.2832, 0.7214, 0.6206], ["O", 0.7107, 0.8703, 0.5609], ["O", 0.5848, 0.8447, 0.6468], ["O", 0.8936, 0.7264, 0.6138], ["O", 0.5785, 0.4532, 0.9009], ["Zr", 0.7085, 0.6147, 0.9122], ["O", 0.0715, 0.9475, 0.68], ["O", 0.9647, 0.9958, 0.761], ["O", 0.463, 0.2881, 0.9564], ["O", 0.7857, 0.3143, 0.8862], ["O", 0.0091, 0.2558, 0.5386], ["O", 0.0167, 0.257, 0.8864], ["O", 0.329, 0.7714, 0.8703], ["Ta", 0.1655, 0.1501, 0.8928], ["O", 0.7779, 0.3024, 0.4756], ["O", 0.7869, 0.4157, 0.5673], ["O", 0.3935, 0.058, 0.8079], ["O", 0.7696, 0.774, 0.9279], ["Ta", 0.1732, 0.1892, 0.6801], ["O", 0.757, 0.1219, 0.5453], ["O", 0.7373, 0.2539, 0.7153], ["O", 0.5663, 0.1309, 0.6574], ["O", 0.3608, 0.53, 0.8727], ["O", 0.0086, 0.22, 0.6919], ["Ta", 0.6304, 0.3723, 0.8456], ["Ta", 0.4514, 0.6347, 0.8369], ["Ta", 0.5495, 0.5085, 0.6294], ["O", 0.1414, 0.6504, 0.9874], ["O", 0.0354, 0.4683, 0.7407], ["O", 0.0047, 0.9918, 0.5833], ["Ta", 0.3988, 0.3872, 0.9107], ["O", 0.0713, 0.0893, 0.9988], ["O", 0.9731, 0.8228, 0.9727], ["Zr", 0.1307, 0.1324, 0.5591], ["O", 0.5279, 0.9595, 0.4892], ["O", 0.9021, 0.4488, 0.6612], ["O", 0.3082, 0.8014, 0.4783], ["O", 0.1251, 0.7797, 0.6084], ["O", 0.6893, 0.0929, 0.8893], ["O", 0.2448, 0.5024, 0.5258], ["O", 0.7661, 0.5058, 0.7343], ["O", 0.7374, 0.5097, 0.8266], ["Ta", 0.3703, 0.8747, 0.9183], ["Ta", 0.3683, 0.0938, 0.7465], ["O", 0.2108, 0.1696, 0.7442], ["O", 0.7642, 0.8093, 0.476], ["Zr", 0.8973, 0.3523, 0.7161], ["Ta", 0.0981, 0.6006, 0.7661], ["Ta", 0.7284, 0.2851, 0.5332], ["O", 0.7993, 0.4892, 0.9554], ["O", 0.2688, 0.9205, 0.9636], ["Ta", 0.5889, 0.2684, 0.6889], ["O", 0.9398, 0.2772, 0.7773], ["O", 0.8262, 0.9228, 0.644], ["Ta", 0.9169, 0.8735, 0.92], ["O", 0.1103, 0.8114, 0.8034], ["O", 0.4687, 0.478, 0.4799], ["O", 0.6299, 0.6254, 0.4481], ["O", 0.6497, 0.3704, 0.641], ["O", 0.6813, 0.623, 0.6164], ["O", 0.4909, 0.9512, 0.7312], ["O", 0.7219, 0.7847, 0.7511], ["Zr", 0.3856, 0.3795, 0.5239], ["O", 0.084, 0.4596, 0.9504], ["O", 0.3277, 0.0815, 0.6836], ["O", 0.475, 0.4239, 0.6846], ["Zr", 0.7503, 0.9708, 0.5049], ["Ta", 0.9809, 0.1294, 0.8003], ["O", 0.4767, 0.2235, 0.7365], ["Ta", 0.5589, 0.0968, 0.8509], ["Zr", 0.3756, 0.9016, 0.5279], ["O", 0.6284, 0.616, 0.9801], ["Ta", 0.3095, 0.5043, 0.6889], ["O", 0.1324, 0.1008, 0.8274], ["O", 0.3225, 0.8452, 0.6569], ["O", 0.1646, 0.1413, 0.6235], ["O", 0.2374, 0.013, 0.5287], ["O", 0.5745, 0.6593, 0.7862], ["O", 0.2464, 0.9866, 0.8822], ["Ta", 0.85, 0.1533, 0.9041], ["O", 0.5075, 0.4628, 0.8177], ["O", 0.66, 0.1052, 0.4515], ["O", 0.9119, 0.2492, 0.9586], ["O", 0.4957, 0.2527, 0.8721], ["Ta", 0.9942, 0.8851, 0.6267], ["O", 0.8121, 0.0125, 0.9515], ["O", 0.2692, 0.2863, 0.885], ["O", 0.2319, 0.2926, 0.5592], ["Ta", 0.1003, 0.4127, 0.536], ["O", 0.5619, 0.2908, 0.5327], ["O", 0.0325, 0.5056, 0.5798]]}, "definitions": "The barrier for holes is the channel's valence edge less the insulator's, and that for electrons is the insulator's conduction edge less the channel's. By our own rule, the glass's valence edge passes over one filled level for every 20 anions, which in oxides usually puts it 0.2 to 0.7 eV under the highest, and with nitrogen can put it further. Its conduction edge passes over up to as many empty levels that are spread over fewer than ten atoms.", "run_times": ["r²SCAN and HSE06 on the channel's crystal in our DFT code (8 atoms): 26 s on 16 vCPUs (Intel Xeon).", "melt, quench and vibrations of the glass with PET-MAD, 6 runs (97 atoms): 1,960 to 2,048 s each on 4 vCPUs (AMD EPYC).", "r²SCAN relaxation of the glass in our DFT code, 6 runs (97 atoms): 258 to 1,275 s each on 16 vCPUs (AMD EPYC, Intel Xeon).", "levels of the glass in our DFT code, once with HSE06 and twice with dielectric-dependent PBE0, 6 runs (97 atoms): 197 to 772 s each on 16 vCPUs (AMD EPYC, Intel Xeon).", "melt and quench of the insulator on the channel with PET-MAD, 10 runs (218 atoms): 701 to 1,344 s each on 16 vCPUs (AMD EPYC, Intel Xeon).", "r²SCAN relaxation of the stack in our DFT code, 10 runs (218 atoms): 162 to 527 s each on 16 vCPUs (AMD EPYC, Intel Xeon)."]}